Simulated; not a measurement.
{"formula": "LiNbO2", "space_group": "P6_3/mmc", "property": "surface energy and band edges", "of": {"face": "(1 0 -1 1)", "termination": "half a plane of Li, with Nb at 0.20 Å beneath it as cut"}, "method": {"name": "r²SCAN on a slab, with HSE06 for the band edges that are marked so", "program": "dft", "known_error": "In our tests on ten faces, ionisation energies were on average 0.4 eV off in HSE06 and 0.8 in r²SCAN, and up to 1.1 and 1.7 too low (MgO), and seven faces' affinities 0.3 and 0.4 eV off on average, and up to 0.9 and 1.2; the surface energy is untested."}, "notes": ["The band edges are the crystal's own, and leave out the face's states in the gap.", "The cut leaves half of one plane on each side, and a face that ends in a whole plane can have very different values.", "The cut breaks 16.0 Li–O (2.11 Å), 12.8 Nb–Nb (2.90 Å) and 12.8 Nb–O (2.14 Å) bonds per nm², for the two new faces together.", "The slab is bare and stoichiometric. A learned potential (PET-OMat) chose its cut and starting positions, from which r²SCAN relaxed it, with its middle held. A reconstruction may have been missed.", "The remaining notes are on the crystal's structure and ground state.", "The gap in r²SCAN is typically 20 to 30% too narrow, by our tests."], "structure": {"cell": {"a": 2.903, "c": 10.436}, "sites": [["Li", "2a", 0, 0, 0], ["Nb", "2c", "1/3", "2/3", 0.25], ["O", "4f", "1/3", "2/3", 0.6232]], "relaxed_in": "r²SCAN", "starting_structure": "a measured one from the Crystallography Open Database", "slab": {"atoms": 128, "thickness_A": 19.6, "surface_cell": {"a": 5.81, "b": 10.83, "gamma": 82.3}}}, "values": {"surface_energy_J_per_m2": 1.95, "ionisation_energy_eV": 3.56, "electron_affinity_eV": 1.71, "ionisation_energy_hse06_eV": 3.73, "electron_affinity_hse06_eV": 1.33, "gap_at_face_eV": 0.23, "filled_surface_states_above_valence_top_eV": 0.13, "empty_surface_states_below_conduction_bottom_eV": 1.49, "tensile_surface_stress_averaged_over_directions_N_per_m": 1.7, "outer_atoms_move_out_from_slab_middle_A": {"Li": -0.4}}, "ground_state": {"method": "r²SCAN", "program": "dft", "energy_above_hull_meV_per_atom": 0, "magnetic_order": "none"}, "notes_on_the_results": {"notes": ["Another cut of this face gives 2.02 J/m², as the mean of its two sides."]}, "run_times": {"this_property": ["The learned potential PET-OMat, first guess at the structure, which DFT may not use (8 atoms): 10 s on 4 vCPUs (AMD EPYC).", "The learned potential PET-OMat, screening and relaxations of candidate slabs, 3 runs (at most 128 atoms): from 46 s (1 face) to 3.2 min (14 faces) on 16 vCPUs (Intel Xeon), summing to 5.1 min.", "r²SCAN relaxation in a fixed cell, 9 runs (cell with vacuum): from 31 s (48 atoms, 40 k-points, 2 steps) to 22 min (64 atoms, 52 k-points, 6 steps) on 16 vCPUs, summing to 56 min.", "r²SCAN single point, 11 runs (cell with vacuum): from 22 s (32 atoms, 60 k-points) to 11 min (64 atoms, 95 k-points) on 16 vCPUs, summing to 29 min.", "r²SCAN single point, 8 runs: from 6 s (8 atoms, 140 k-points) to 97 s (40 atoms, 14 k-points, cell with vacuum) on 4 vCPUs, summing to 5.8 min.", "r²SCAN single point with band energies, 3 runs (cell with vacuum): from 2.1 min (56 atoms, 30 k-points, bands at 27 k-points) to 7.4 min (128 atoms, 15 k-points, bands at 22 k-points) on 16 vCPUs, summing to 12 min.", "r²SCAN single point with band energies, 2 runs (8 atoms, bands at 1 k-point): 3 s (98 k-points) and 4 s (192 k-points) on 4 vCPUs (AMD EPYC).", "HSE06 single point with band energies (8 atoms, 192 k-points, bands at 2 k-points): 14 s on 16 vCPUs (AMD EPYC).", "HSE06 single point, 4 runs (cell with vacuum): from 4.0 min (32 atoms, 24 k-points) to 66 min (80 atoms, 6 k-points) on 16 vCPUs, summing to 88 min.", "Together these used 51 vCPU-hours.", "These runs were for 4 cuts of its faces together."]}}